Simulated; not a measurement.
{"fragment": "H2O", "formula": "H2O", "covered_by": "Cl*, 8 in the cell, or 7.8 a nm²", "face": "Ir(111)", "about": "Part of a network of reactions for the thermal atomic layer deposition of Ir on itself. The slab was cut from the crystal at rev-vdW-DF2's lattice (a = 3.859 Å), and is 11.1 Å thick, with its lowest 67% of atoms held. In rev-vdW-DF2's tests of this slab with Cl, CO and an adatom, a finer k-mesh than the energies' moved an energy of adsorption by up to 0.02 eV (1.0%), a wider cell (where the site was the same) by 0.05 eV (2.3%), and more held layers by 0.06 eV (2.9%), where the percentages are of those energies' mean size.", "method": "Plane-wave PAW DFT in our DFT code. rev-vdW-DF2 made the structures and vibrations, from starts that learned potentials proposed, and r²SCAN+rVV10, optB88-vdW and RPBE are single points on those structures. optB88-vdW is close kin to rev-vdW-DF2, so their agreement shows little. RPBE has no dispersion, so it binds large fragments too weakly, to the slab and to each other. A star marks what is adsorbed. Energies are electronic, with no zero-point energy unless they say so. PET-MAD ran with D3 dispersion. The slab is Ir96, with its lowest 64 atoms held, in a cell of 1.03 nm² by 27.5 Å, with a dipole correction. Its k-mesh is 2×2 shifted for structures and 3×3 shifted for energies, which are extrapolated from a Gaussian smearing of 0.2 eV. Each energy had a search for lower electronic states. rev-vdW-DF2's also tested for a magnet, and the other methods have spin only where it found one. In a bond or a structure the slab's atoms are marked (s) and the layer's (l), and z is from the slab's highest atom under the layer alone. Atoms count as bonded within 1.22 times the sum of their covalent radii plus 0.1 Å, and hollows of different stacking aren't told apart. Wavenumbers are with the slab held still, so by the reduced mass the stretch of a bond to one of its atoms is too low, by up to about half where that atom is much the lighter. The layer is held still too, so the stretch of a heavy atom's bond to one of its light atoms can be several times too low. The layer's copies are spectators, and whatever the equation names is added to them. Every structure has that same count, which stay whole on the slab but are arranged anew, and its energy is taken against the layer alone, as its own search arranged it, which needn't be the lowest way. What is added can squeeze the spectators into the rest of a small cell, which can cost more than on a wide face at this coverage. Only a metal atom that is added, bare or in a complex, may bond to spectators, and not if one of its ligands is their like. Any other bond to one counts as another species, and so as another step. Whether such a layer would form, or last at a process's temperature, isn't tested here.", "the_layer_alone_in_rev-vdW-DF2": {"copies_by_their_bonds": {"Cl to 1 Ir": 4, "Cl to 3 Ir": 4}}, "known_errors": ["Against 9 binding energies of H, O and small molecules on Ru, Rh and Ir, derived from measurements, the mean absolute error was 0.33 eV (29% of the mean size) in rev-vdW-DF2, 0.49 (43%) in r²SCAN+rVV10, 0.33 (29%) in optB88-vdW and 0.29 (25%) in RPBE. In rev-vdW-DF2, all of them were too strong. RPBE's error is mostly that of NH₃ and two alkanes, which it binds too weakly or not at all. In rev-vdW-DF2, 7 differences between them of over 0.2 eV (0.61 on average) were 25% off, and 100% had the right sign. So rev-vdW-DF2 missed our pass mark (0.2 eV and 25%, with differences under 50% off and 85% right in sign). Trends between faces are barely tested. No measured case had a halogen, a precursor or a large ligand, or was on Mo or a compound.", "That check is of clean faces. Among spectators only two values were checked, water's binding among O on Ru and CO's barrier to burning among O on Rh (with 0.44 of a layer, against the measured 0.5), and the mean absolute error was 0.18 eV (20% of the mean size) in rev-vdW-DF2, 0.33 (37%) in r²SCAN+rVV10, 0.18 (21%) in optB88-vdW and 0.27 (30%) in RPBE. These are too few for a pass.", "A lower arrangement may exist. A fragment that is no step's reactant has seldom had such a start.", "Of 161 random states and tops on covered faces, a search twice as long from another seed found one lower by over 0.1 eV for 29 (18%), by 1.12 eV at most, and only a higher one for 25. It found one for 1 of the 2 that had none.", "In 14 random cases with no spin in the narrower cells, VASP's r²SCAN+rVV10 gave the saddles' heights over their two ends within 0.008 eV of this program's on average (1.0% of their mean size), and 0.04 eV at worst."], "search": "The learned potential PET-MAD relaxed 72 starts, and then 32 changes to the lowest. Another learned potential relaxed the lowest again. DFT relaxed 5 of the proposed structures.", "reaction": "H2O(g) → H2O*", "its_energy_eV": {"covered": {"rev-vdW-DF2": -0.83, "r²SCAN+rVV10": -1.04, "optB88-vdW": -0.87, "RPBE": -0.2, "range": "0.84 eV, 114% of their mean size (0.21 eV without RPBE)", "signs": "agree"}, "clean": {"rev-vdW-DF2": -0.53, "r²SCAN+rVV10": -0.7, "optB88-vdW": -0.52, "RPBE": -0.08}}, "rise_from_the_clean_face_eV": {"rev-vdW-DF2": -0.3, "r²SCAN+rVV10": -0.34, "optB88-vdW": -0.34, "RPBE": -0.12, "range": "0.22 eV, 80% of their mean size (0.04 eV without RPBE)", "signs": "agree"}, "in_rev-vdW-DF2": {"bonded": "O to 1 Ir", "bonded_on_the_clean_face": "O to 1 Ir", "bonds_to_the_slab_Å": {"O1–Ir(s)": [2.13]}, "own_bonds_Å": {"O1–H2": 1.0, "O1–H3": 1.0}, "bader_charge_e": 0.11, "bader_charges_e": {"O1": -1.07, "H2": 0.59, "H3": 0.59}, "work_function_eV": {"the_layer_alone": 6.01, "with_it": 5.73}, "wavenumbers_cm-1": "221 263 375 480 820 934 1523 3075 3098", "to_the_nearest_spectators_Å": ["H3–Cl(l) 2.00", "H2–Cl(l) 2.01", "O1–Cl(l) 3.07"], "structure_Å": "O1 0.00 0.00 2.13; H2 0.95 0.03 2.43; H3 -0.45 0.84 2.43; Ir(s) -0.01 -0.01 0.00; Cl(l) -1.50 2.55 2.36; Cl(l) 2.96 -0.01 2.36; Cl(l) -1.52 -2.66 2.30"}, "run_times": ["a search for a fragment's layers with the learned potential PET-MAD (112 atoms): 2,053 s on 16 vCPUs (AMD EPYC).", "anneals by molecular dynamics, and relaxations with a learned potential, and not DFT (104 atoms): 101 s on one shared H100.", "relaxations with a learned potential, and not DFT, 2 runs (104 to 107 atoms): 1 s each on one shared H100.", "rev-vdW-DF2 relaxation of a slab in our DFT code, 10 runs (104 to 107 atoms): 65 to 512 s each on 16 vCPUs (AMD EPYC, Intel Xeon).", "rev-vdW-DF2 single point on a slab in our DFT code, with a search for lower electronic states, 3 runs (104 to 107 atoms): 75 to 720 s each on 16 vCPUs (AMD EPYC, Intel Xeon).", "a search for a fragment's poses with the learned potential PET-MAD (99 atoms): 118 s on 16 vCPUs (AMD EPYC).", "a search for a fragment's poses among spectators with the learned potential PET-MAD (107 atoms): 455 s on 16 vCPUs (Intel Xeon).", "r²SCAN+rVV10 single point on a slab in our DFT code, with a search for lower electronic states, 2 runs (104 to 107 atoms): 242 to 275 s each on 16 vCPUs (AMD EPYC).", "optB88-vdW single point on a slab in our DFT code, with a search for lower electronic states, 2 runs (104 to 107 atoms): 56 to 74 s each on 16 vCPUs (AMD EPYC).", "RPBE single point on a slab in our DFT code, with a search for lower electronic states, 2 runs (104 to 107 atoms): 60 to 98 s each on 16 vCPUs (AMD EPYC).", "rev-vdW-DF2 force constants of an adsorbate by finite differences in our DFT code (107 atoms): 576 s on 16 vCPUs (AMD EPYC)."]}